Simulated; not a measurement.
{"formula": "Y2Ni2Ga", "space_group": "Immm", "property": "electron–phonon coupling and superconductivity", "method": {"name": "Harmonic phonons and their coupling to the electrons by linear response in r²SCAN, without spin–orbit coupling, and then the isotropic Eliashberg equations, with an assumed μ* of 0.13, the conventional value (arXiv:cond-mat/9604124), which we take at the phonons' root mean square energy", "program": "dft", "known_error": "In our tests on 39 superconductors it gave 0.3 to 5.5 times the measured transition temperature, and typically 1.3 times, on 20 its λ was typically 1.5 times the value inferred from experiment, and a few metals that hardly superconduct, or don't, got transitions of up to 12 K."}, "notes": ["The mesh of phonons stands for a supercell 12 Å wide. The electrons' smearing of 0.4 eV, with which the phonons were calculated, can hide a weak charge-density wave. For the sums over the Fermi surface, the phonons and their coupling were interpolated onto a much denser mesh.", "In our test, V and two compounds of Ni got three to five times their measured transitions, and other crystals that are rich in V, Cr or Ni may too.", "A transition temperature of zero means that none was found down to 0.1 K.", "Our own script gets the gap at 0 K, which is Δ and not 2Δ, from the isotropic transition by Mitrović's fit, the coherence length from that gap, and the penetration depth from λ and the plasma energy, as means over directions for a crystal without defects."], "caution": "Some of these results are doubtful; see the notes after them.", "structure": {"cell": {"a": 4.169, "b": 5.329, "c": 8.262}, "sites": [["Y", "4i", 0, 0, 0.2982], ["Ni", "4g", 0, 0.2676, 0], ["Ga", "2b", 0, 0.5, 0.5]], "relaxed_in": "r²SCAN", "starting_structure": "a calculated one from the Materials Project"}, "values": {"electron_phonon_coupling_lambda": 0.39, "lambda_by_the_element_that_moves": {"Y": 0.17, "Ni": 0.15, "Ga": 0.07}, "three_lowest_branches_share_of_lambda_percent": 30, "most_strongly_coupled_share_of_the_zone_that_gives_half_of_lambda_percent": 43, "superconducting_temperature_K": 0.21, "superconducting_temperature_at_other_mu_star_K": {"0.10": 0.53, "0.16": 0}, "superconducting_temperature_anisotropic_K": 0.23, "superconducting_temperature_by_mcmillans_formula_K": 0.24, "superconducting_temperature_by_allen_and_dynes_formula_K": 0.24, "superconducting_gap_meV": 0.032, "london_penetration_depth_nm": 59, "coherence_length_nm": 2100, "sommerfeld_coefficient_with_phonon_enhancement_mJ_per_K2_per_mol_of_formula_units": 9.1, "states_of_both_spins_at_fermi_level_per_eV_per_atom": 0.56, "plasma_energy_eV": 3.9, "root_mean_square_fermi_speed_1e6_m_per_s": 0.44, "coupling_weighted_logarithmic_mean_phonon_energy_meV": 14, "coupling_weighted_root_mean_square_phonon_energy_meV": 16, "lambda_times_mean_square_phonon_energy_meV2": 97, "phonon_energy_below_which_half_of_lambda_lies_meV": 15, "highest_phonon_energy_meV": 26}, "ground_state": {"method": "r²SCAN", "program": "dft", "energy_above_hull_meV_per_atom": 0, "magnetic_order": "none"}, "notes_on_the_results": {"notes": ["The anisotropic transition temperature is from equations that let the gap vary over the Fermi surface, and follow the density of states away from the Fermi level. At a quarter of that temperature, the middle 90% of the states at the Fermi level have gaps of 0.026 to 0.045 meV, a spread of 54% of their mean. With a transition under 1 K, that spread is unsure, and isn't among the values.", "With an eighth of the points on the mesh for the Fermi surface, λ comes out within 1%, and the transition within 0.1 K. The full mesh's density of states is within 3% of the converged one. The phonons' own mesh wasn't refined. At q = (0, 0.5, 0.5) and q = (0.5, 0, 0.5) in the reciprocal axes of the cell that is given, where a distortion would double the primitive cell, the phonons are merely interpolated, so an instability there could be missed.", "The remaining notes are on the crystal's structure and ground state.", "Learned potentials relaxed some other structures of this formula and put them higher, and DFT didn't calculate them, so one may still be lower."]}, "run_times": {"this_property": ["r²SCAN single point, 2 runs (5 atoms): 4 s (120 k-points) and 12 s (960 k-points) on 4 vCPUs (AMD EPYC).", "r²SCAN relaxation (5 atoms, 480 k-points, 2 steps): 10 s on 4 vCPUs (AMD EPYC).", "r²SCAN DFPT electron–phonon coupling with its ground state, Boltzmann resistivity and Eliashberg equations (5 atoms, 432 k-points, 16-point q-mesh, 8,192-point fine k- and q-mesh): 51 min on 60 vCPUs (Intel Xeon).", "Together these used 51 vCPU-hours."]}}